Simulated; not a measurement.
{"formula": "Ni4Co2PdSe12", "space_group": "C2/m", "property": "plasma frequency and Fermi velocity", "method": {"name": "r²SCAN+rVV10", "program": "The DFT code and BoltzTraP2 26.3.1", "known_error": "In our tests on 28 metals, its plasma frequencies missed the measured ones by 13% in the median and were mostly too high, most of all in the magnets Fe and FeSn, at 1.7 and 2.6 times the measured."}, "notes": ["BoltzTraP2 interpolated the bands from 1227 irreducible k-points. The sums over the Fermi surface are at 300 K, without spin–orbit coupling. The plasma frequency is Drude's, unscreened. All electrons are taken to have one mean free path λ, which isn't calculated. Correlations that make electrons heavier are left out."], "structure": {"cell": {"a": 11.904, "b": 3.498, "c": 17.026, "beta": 87.68}, "sites": [["Ni", "4i", 0.313, 0, 0.5772], ["Ni", "4i", 0.46, 0, 0.1255], ["Co", "4i", 0.0594, 0, 0.2716], ["Pd", "2a", 0, 0, 0], ["Se", "4i", 0.0553, 0, 0.408], ["Se", "4i", 0.0964, 0, 0.1293], ["Se", "4i", 0.1616, 0, 0.9063], ["Se", "4i", 0.3073, 0, 0.7168], ["Se", "4i", 0.32, 0, 0.437], ["Se", "4i", 0.4317, 0, 0.2613]], "relaxed_in": "r²SCAN+rVV10", "starting_structure": "a calculated one from the Open Quantum Materials Database"}, "values": {"plasma_frequency_eV": 2.6, "rms_fermi_velocity_1e5_m_per_s": 3.45, "resistivity_times_mean_free_path_1e-16_ohm_m2": 27.8, "lowest_plasma_frequency_eV": 2.16, "highest_plasma_frequency_eV": 3.22, "resistivity_times_mean_free_path_along_best_axis_1e-16_ohm_m2": 19.9, "resistivity_times_mean_free_path_along_worst_axis_1e-16_ohm_m2": 36.0}, "ground_state": {"method": "r²SCAN+rVV10", "program": "dft", "energy_above_hull_meV_per_atom": 54, "magnetic_order": "none"}, "notes_on_the_results": {"notes": ["The plasma frequency is 3.22 eV along b, 2.27 at 16° from the normal to the bc plane and 2.16 at 16° from c, with a root mean square of 2.60. On their own k-mesh, these sums have 0.40 states per eV and atom at the Fermi level.", "The resistivity times λ is 19.9 × 10⁻¹⁶ Ω m² along b, 33.3 at 13° from the normal to the bc plane and 36.0 at 13° from c, with a harmonic mean of 27.8."]}, "run_times": {"this_property": ["r²SCAN+rVV10 single point with band energies, 8 runs (19 atoms, 144 k-points): from 47 s (bands at 67 k-points) to 1.7 min (bands at 464 k-points) on 16 vCPUs, summing to 9.7 min.", "BoltzTraP2, band interpolation and Boltzmann transport, 4 runs (19 atoms, 13 bands): from 3 s (67 irreducible k-points) to 12 s (1,227 irreducible k-points) on 4 vCPUs (AMD EPYC), summing to 22 s.", "Together these used 2.6 vCPU-hours."]}}